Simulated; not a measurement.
{"film": "amorphous HfO₂", "guest": "Ba", "charge": "+2", "method": "Plane-wave PAW DFT in our DFT code, at Γ, in fixed periodic cells with one added atom of the guest. Many starts were proposed by a learned potential, and r²SCAN found every structure here, with a cutoff of 330 eV, coarse grids and a held total spin. Energies are single points at those structures, with a free spin and the program's search for lower electronic states, in r²SCAN, r²SCAN+rVV10 and PBEsol at 570 eV, and in HSE06 and DD-PBE0 at 510 eV. (The cutoffs are smooth, and the program's warnings quote their upper ends, 10% higher.) Another method may prefer another site, spin or path than r²SCAN's. DD-PBE0 is PBE0 with 1/ε∞ of exact exchange, here 0.23. A full shell with a wide gap was tested for a magnetic state only in r²SCAN. There is no spin–orbit coupling, and no thermal or zero-point term. A cell's highest filled and lowest empty Kohn–Sham levels are given where they lie at the guest, shifted for its images, which can put them outside the gap.", "cells": "The film is modelled by 6 periodic cells, with no surface, which were chosen from 12 for a low energy and a wide gap. First the learned potential PET-MAD-S 1.6 quenched them from the melt at a median rate of about 70 K/ps, with springs to keep hot anions from pairing. r²SCAN, in an earlier build of our DFT code, then aged each by keeping whichever of over 100 local disturbances lowered it, and r²SCAN+rVV10 relaxed it to zero stress. This record uses 4 of them.", "check_against_measurements": "This film and charge haven't been checked. In the method's main check, which it missed, singly charged ions' barriers in SiO₂ and As₂Se₃ were about a quarter too low. Six looser comparisons were from 56% too low to 31% too high, and four disputed or doubtful measurements were missed by factors of 2 to 9.", "known_errors": "Cells' barriers scatter by a median 21% of their mean. A missed chain leaves a barrier too high, and a missed site too low. Searched twice as hard from another seed, 11 barriers under 2.8 eV moved by a mean of 7% (37% at worst). Higher ones are usually too high: 11 moved by a mean of 12% (39% at worst), mostly downwards. The RPA, at r²SCAN's structures, differed from 113 full shells' barriers by a mean of 4%, and VASP's r²SCAN from 14 barriers by 1%. In cells four times as large, 9 barriers at charge +1 moved by a mean of 1.4%, and 3 other saddles weren't found again. Real films have rarer and deeper traps, and other defects, than a few small cells do.", "film_alone": {"atoms_in_a_cell": {"Hf": 36, "O": 72}, "density_g_per_cm3": 9.71, "r²SCAN_permittivity_at_Γ_as_a_median_of_three_cells": {"static": 19.0, "optical": 4.43}, "gap_at_Γ_eV": {"r²SCAN": 4.46, "r²SCAN+rVV10": 4.43, "PBEsol": 3.91, "HSE06": 5.57, "DD-PBE0": 6.14}}, "definitions": "A cell's barrier is the highest top on the lowest chain of hops found that takes the guest from its lowest site to a site at least 10 Å away, and counts from the lowest site. The search, in r²SCAN, pulled the guest from the low sites in many directions, ran elastic bands between some of them, converged the saddles that mattered, and relaxed to both sides of each. The other methods were run only at the first site and r²SCAN's one or two highest tops, so they can miss their own highest. It's that atom's own barrier, with no field and no other defect. The charge is the whole cell's, and the barrier has no correction for its images. The film's strain energy is that of its atoms as they stand, with the guest taken away, over the untouched film. Its lasting change compares the last site with the first, each emptied and relaxed. Two of the film's atoms count as bonded up to 0.33 Å over their covalent radii's sum, unless both are Si, Ge, B or P and they share two or more N, O or C neighbours. A bond is listed as broken or made only if their distance also changes by over 0.5 Å, and a metal's contacts with metals, Si or Ge aren't listed.", "this_charge's_mean_energy_over_the_stablest_at_mid-gap_eV": {"r²SCAN": 0.0, "HSE06": 0.0}, "methods_spread_percent_of_r²SCAN's": 8, "methods_agree_on_the_cells'_order": true, "by_cell": {"cell 1": {"search": "11 paths that a learned potential proposed, 509 pulls and 24 bands met 171 sites and 52 converged saddles, in 22,506 force calls, of which the last 4,683 gained little or nothing. It had gone on from a lower site that was found after it first ended.", "r²SCAN": {"lowest_site": {"film's_bonds_changed": {"broken": {"Hf–O": 6}, "made": {"Hf–O": 8}}, "neighbours_Å": "O 2.50, O 2.59, O 2.60, O 2.62, O 2.72, O 2.73, O 2.95, O 3.05, O 3.05, Hf 3.08, O 3.29, O 3.34", "guest's_Bader_charge_e": 1.51, "cell's_moment_μB": 0, "film's_strain_energy_eV": 1.96, "atoms_within_3.6_Å_of_the_guest_xyz": "O -1.17 -1.93 1.07; O 1.93 -0.96 1.44; O 1.04 -0.82 -2.24; O 1.17 1.83 1.45; O 0.34 2.01 -1.80; O -2.61 0.77 -0.27; O -1.32 -2.05 -1.67; O 3.00 0.26 -0.50; O -0.90 2.90 0.29; Hf -1.72 2.11 -1.44; Hf 0.44 -1.88 2.51; O -1.81 1.21 2.47; O -1.94 0.10 -2.71; Hf 1.14 3.25 -0.28; Hf 2.79 -1.65 -1.37; Hf -0.88 -3.48 -0.28"}, "highest_top": {"distance_from_the_lowest_site_Å": 2.0, "film's_bonds_changed_since_then": {"broken": {"Hf–O": 26}, "made": {"Hf–O": 25}}, "neighbours_Å": "O 2.39, O 2.44, O 2.52, O 2.64, O 2.66, O 2.89, Hf 2.97, O 3.00", "guest's_Bader_charge_e": 1.52, "cell's_moment_μB": 0, "film's_strain_energy_eV": 6.83, "atoms_within_3.6_Å_of_the_guest_xyz": "O -1.38 -1.95 -0.08; O 2.18 -0.30 -1.04; O 1.62 -0.82 1.75; O -2.42 0.80 -0.70; O 0.56 2.59 -0.27; O -2.12 1.09 1.64; Hf -1.43 2.56 0.45; O -0.76 -1.28 2.61; O 1.04 1.14 -2.82; Hf -0.34 -2.90 1.49; O 2.86 1.66 0.47; Hf 2.24 2.00 -1.52; Hf 1.79 -2.26 -1.80; O 1.22 -3.20 0.12; Hf 3.31 -0.49 0.79; Hf -3.37 -0.54 0.68"}, "hops": [{"top_eV": 5.24, "neighbours_at_the_top_Å": "O 2.39, O 2.44, O 2.52, O 2.64, O 2.66, O 2.89, Hf 2.97, O 3.00", "next_site_eV": 2.71, "neighbours_there_Å": "O 2.45, O 2.49, O 2.51, O 2.54, O 2.56, O 2.62, O 2.93, O 3.07, O 3.40", "guest_moves_Å": 3.8, "film's_largest_move_Å": 3.0, "lesser_sites_passed": 2}, {"top_eV": 4.54, "top_is": "the highest point of a pull or a band, as no saddle converged", "neighbours_at_the_top_Å": "O 2.40, O 2.43, O 2.50, O 2.54, O 2.70, O 2.71, O 2.77, O 2.93, Hf 3.08, O 3.40", "next_site_eV": 3.54, "neighbours_there_Å": "O 2.57, O 2.62, O 2.81, O 2.85, O 2.85, O 2.87, O 2.87, O 2.88, O 2.98, O 2.99, O 3.15, O 3.40", "guest_moves_Å": 1.7, "film's_largest_move_Å": 1.7, "lesser_sites_passed": 3}, {"top_eV": 4.23, "neighbours_at_the_top_Å": "O 2.56, O 2.59, O 2.60, O 2.68, O 2.71, O 2.75, O 2.96, O 3.16, O 3.16, O 3.41", "next_site_eV": 3.09, "neighbours_there_Å": "O 2.35, O 2.45, O 2.49, O 2.50, O 2.56, O 2.69, O 2.69, O 2.72, Hf 2.95, O 3.22", "guest_moves_Å": 1.6, "film's_largest_move_Å": 2.6, "lesser_sites_passed": 1}, {"top_eV": 4.7, "neighbours_at_the_top_Å": "O 2.38, O 2.41, O 2.46, O 2.47, O 2.59, O 2.70, O 2.74, O 3.09", "next_site_eV": 1.71, "neighbours_there_Å": "O 2.61, O 2.64, O 2.70, O 2.72, O 2.75, O 2.88, O 2.88, O 2.90", "guest_moves_Å": 0.9, "film's_largest_move_Å": 2.9, "lesser_sites_passed": 4}, {"top_eV": 4.67, "neighbours_at_the_top_Å": "O 2.38, O 2.43, O 2.43, O 2.46, O 2.46, O 2.93, Hf 2.93, O 3.25", "next_site_eV": 1.94, "neighbours_there_Å": "O 2.48, O 2.54, O 2.65, O 2.66, O 2.77, O 2.79, O 2.99, O 3.05, O 3.11, O 3.20", "guest_moves_Å": 4.0, "film's_largest_move_Å": 2.4, "lesser_sites_passed": 7}, {"top_eV": 3.7, "neighbours_at_the_top_Å": "O 2.40, O 2.48, O 2.49, O 2.61, O 2.62, O 2.79, O 2.82, O 2.85, Hf 2.90, O 3.02, Hf 3.16", "next_site_eV": 1.74, "neighbours_there_Å": "O 2.37, O 2.48, O 2.56, O 2.58, O 2.59, O 2.67, O 2.76, O 2.89, O 3.08", "guest_moves_Å": 2.3, "film's_largest_move_Å": 1.8, "lesser_sites_passed": 1}], "film's_bonds_changed_at_the_end": {"broken": {"Hf–O": 12}, "made": {"Hf–O": 13}}, "lasting_change_in_the_film_eV": -0.1}}, "cell 2": {"search": "718 pulls and 33 bands met 329 sites and 26 converged saddles, in 34,713 force calls, of which the last 5,485 gained little or nothing. It had gone on from a lower site that was found after it first ended.", "r²SCAN": {"lowest_site": {"film's_bonds_changed": {"broken": {"Hf–O": 27}, "made": {"Hf–O": 33}}, "neighbours_Å": "O 2.46, O 2.50, O 2.55, O 2.68, O 2.77, O 2.78, O 3.25, O 3.38", "guest's_Bader_charge_e": 1.56, "cell's_moment_μB": 0, "film's_strain_energy_eV": 0.36, "atoms_within_3.6_Å_of_the_guest_xyz": "O -2.07 0.41 -1.26; O 0.20 -2.15 1.27; O -0.28 -2.11 -1.41; O 1.78 0.16 -1.99; O 2.42 -1.35 0.05; O -0.84 0.43 2.62; O -2.53 1.64 1.21; O 2.57 2.16 0.38; Hf -2.14 2.40 -1.02; Hf 3.36 0.44 -0.39; Hf -0.63 2.53 2.21; O 2.93 0.16 1.79; O -0.84 3.36 0.35; Hf 2.08 -1.87 2.14; Hf 0.77 -1.50 -3.12"}, "highest_top": {"distance_from_the_lowest_site_Å": 8.6, "film's_bonds_changed_since_then": {"broken": {"Hf–O": 23}, "made": {"Hf–O": 20}}, "neighbours_Å": "O 2.28, O 2.34, O 2.50, O 2.56, O 2.59, O 2.59, Hf 3.00, O 3.22, O 3.23", "guest's_Bader_charge_e": 1.48, "cell's_moment_μB": 0, "film's_strain_energy_eV": 7.65, "atoms_within_3.6_Å_of_the_guest_xyz": "O 1.61 1.47 0.66; O 0.44 -2.03 -1.09; O 0.46 1.21 -2.14; O -1.86 1.70 0.46; O 1.55 -1.18 1.70; O -1.78 -1.59 1.00; Hf -3.00 -0.12 0.10; O -2.32 -1.46 -1.69; O -2.49 0.95 -1.81; O 2.88 -1.30 -1.13; Hf 1.87 -2.80 0.06; Hf -1.18 -0.01 -3.18; Hf -1.41 2.79 -1.44; Hf 2.66 0.71 2.15; Hf -1.23 -3.11 -1.15; Hf 2.35 0.16 -2.66; O 0.69 -0.78 -3.41"}, "hops": [{"top_eV": 5.56, "neighbours_at_the_top_Å": "O 2.36, O 2.39, O 2.49, O 2.62, O 2.85, O 2.91, O 2.91, O 3.06, O 3.15", "next_site_eV": 3.14, "neighbours_there_Å": "O 2.46, O 2.51, O 2.53, O 2.62, O 2.62, O 2.65, O 2.79, O 2.88, O 2.92, O 3.08, O 3.34", "guest_moves_Å": 7.5, "film's_largest_move_Å": 2.2, "lesser_sites_passed": 4}, {"top_eV": 6.76, "top_is": "the highest point of a pull or a band, as no saddle converged", "neighbours_at_the_top_Å": "O 2.41, O 2.42, O 2.44, O 2.45, O 2.48, O 2.58, O 2.81, O 3.12, O 3.29", "next_site_eV": 3.54, "neighbours_there_Å": "O 2.40, O 2.50, O 2.59, O 2.63, O 2.66, O 2.78, O 2.78, O 3.02, O 3.03, O 3.10", "guest_moves_Å": 2.0, "film's_largest_move_Å": 2.1}, {"top_is": "the highest point of a pull or a band, as no saddle converged", "neighbours_at_the_top_Å": "O 2.28, O 2.34, O 2.50, O 2.56, O 2.59, O 2.59, Hf 3.00, O 3.22, O 3.23", "next_site_eV": 3.37, "neighbours_there_Å": "O 2.45, O 2.53, O 2.58, O 2.60, O 2.68, O 2.78, O 2.92, O 3.09, O 3.12", "guest_moves_Å": 1.8, "film's_largest_move_Å": 2.8, "lesser_sites_passed": 2}, {"top_eV": 7.82, "top_is": "the highest point of a pull or a band, as no saddle converged", "neighbours_at_the_top_Å": "O 2.30, O 2.33, O 2.44, O 2.46, O 2.70, Hf 2.90, O 3.12, O 3.13, O 3.22, O 3.33", "next_site_eV": 2.04, "neighbours_there_Å": "O 2.44, O 2.63, O 2.64, O 2.66, O 2.68, O 2.69, O 2.97, O 3.00, O 3.02, Hf 3.06, O 3.09, O 3.28", "guest_moves_Å": 1.9, "film's_largest_move_Å": 2.1, "lesser_sites_passed": 2}, {"top_eV": 8.17, "neighbours_at_the_top_Å": "O 2.40, O 2.55, O 2.58, O 2.62, O 2.72, O 2.73, Hf 2.87, O 2.90, O 2.94, O 3.06", "next_site_eV": 1.84, "neighbours_there_Å": "O 2.42, O 2.54, O 2.56, O 2.66, O 2.84, O 2.88, O 3.10, O 3.10, O 3.12, O 3.27, O 3.40", "guest_moves_Å": 5.0, "film's_largest_move_Å": 2.1, "lesser_sites_passed": 4}, {"top_eV": 7.51, "neighbours_at_the_top_Å": "O 2.23, O 2.42, O 2.56, O 2.65, O 2.66, Hf 2.69, O 2.72, O 2.86, O 2.87, O 3.07", "next_site_eV": 7.27, "neighbours_there_Å": "O 2.30, O 2.43, O 2.45, O 2.73, Hf 2.83, O 2.85, O 2.87, O 2.91, O 2.93, O 2.94, O 3.00", "guest_moves_Å": 4.3, "film's_largest_move_Å": 2.5, "lesser_sites_passed": 3}], "film's_bonds_changed_at_the_end": {"broken": {"Hf–O": 33}, "made": {"Hf–O": 29}}, "lasting_change_in_the_film_eV": 1.06}}, "cell 3": {"search": "8 paths that a learned potential proposed, 183 pulls and 6 bands met 83 sites and 35 converged saddles, in 9,584 force calls, of which the last 4,876 gained little or nothing.", "r²SCAN": {"lowest_site": {"film's_bonds_changed": {"broken": {"Hf–O": 7}, "made": {"Hf–O": 7}}, "neighbours_Å": "O 2.52, O 2.63, O 2.71, O 2.71, O 2.79, O 2.80, O 3.01, O 3.19", "guest's_Bader_charge_e": 1.6, "cell's_moment_μB": 0, "film's_strain_energy_eV": 1.82, "atoms_within_3.6_Å_of_the_guest_xyz": "O 0.56 -2.41 0.48; O -1.87 -0.71 -1.70; O -1.97 -1.38 1.24; O 0.98 1.05 -2.30; O 0.45 2.70 0.53; O -1.44 1.05 2.17; O 1.10 1.07 2.59; O -1.37 2.34 -1.68; Hf 0.73 2.87 -1.60; Hf -0.25 -2.44 2.47; O 3.21 0.18 1.48; Hf 2.51 2.13 1.37; Hf -2.92 1.02 -1.81"}, "highest_top": {"distance_from_the_lowest_site_Å": 7.0, "film's_bonds_changed_since_then": {"broken": {"Hf–O": 13}, "made": {"Hf–O": 14}}, "neighbours_Å": "O 2.28, O 2.38, O 2.56, O 2.60, O 2.63, O 2.91, O 2.94, O 3.30", "guest's_Bader_charge_e": 1.49, "cell's_moment_μB": 0, "film's_strain_energy_eV": 5.93, "atoms_within_3.6_Å_of_the_guest_xyz": "O -0.84 0.05 -2.12; O -1.96 0.04 1.35; O 1.82 1.47 -1.04; O 0.95 0.54 2.35; O 2.45 -0.57 0.76; O -0.25 -2.39 1.65; O 1.63 -1.38 -2.03; Hf 2.57 1.45 1.00; Hf -2.21 -1.92 1.15; Hf 0.92 0.51 -2.97; Hf 1.54 -1.53 2.44; O -2.07 -2.43 -0.86; Hf -1.33 0.38 3.22; O 0.06 3.54 0.41; O -1.16 2.29 2.50"}, "hops": [{"top_eV": 0.5, "neighbours_at_the_top_Å": "O 2.50, O 2.62, O 2.63, O 2.71, O 2.77, O 2.88, O 2.94, O 3.09, O 3.20", "next_site_eV": 0.07, "neighbours_there_Å": "O 2.46, O 2.56, O 2.60, O 2.72, O 2.77, O 2.85, O 2.90, O 3.00", "guest_moves_Å": 0.1, "film's_largest_move_Å": 1.2, "lesser_sites_passed": 1}, {"top_eV": 5.61, "neighbours_at_the_top_Å": "O 2.40, O 2.51, O 2.51, O 2.58, O 2.58, O 2.61, O 2.90, O 3.13", "next_site_eV": 3.53, "neighbours_there_Å": "O 2.47, O 2.49, O 2.62, O 2.62, O 2.82, O 2.91, O 2.94, O 3.11, O 3.19", "guest_moves_Å": 4.3, "film's_largest_move_Å": 1.8, "lesser_sites_passed": 2}, {"neighbours_at_the_top_Å": "O 2.28, O 2.38, O 2.56, O 2.60, O 2.63, O 2.91, O 2.94, O 3.30", "next_site_eV": 2.78, "neighbours_there_Å": "O 2.46, O 2.59, O 2.63, O 2.65, O 2.68, O 2.71, O 2.75, O 2.83, O 2.94, Hf 2.96", "guest_moves_Å": 5.1, "film's_largest_move_Å": 1.9, "lesser_sites_passed": 4}, {"top_eV": 2.99, "neighbours_at_the_top_Å": "O 2.50, O 2.60, O 2.66, O 2.67, O 2.72, O 2.72, O 2.76, O 2.79, O 2.86", "next_site_eV": 1.91, "neighbours_there_Å": "O 2.57, O 2.58, O 2.60, O 2.61, O 2.72, O 2.74, O 2.75, O 2.82, O 2.85", "guest_moves_Å": 0.3, "film's_largest_move_Å": 1.5}, {"top_eV": 3.8, "neighbours_at_the_top_Å": "O 2.38, O 2.50, O 2.52, O 2.67, O 2.71, O 3.06, O 3.25", "next_site_eV": 1.71, "neighbours_there_Å": "O 2.49, O 2.50, O 2.53, O 2.54, O 2.64, O 2.77, O 2.78, O 3.16", "guest_moves_Å": 3.5, "film's_largest_move_Å": 0.9, "lesser_sites_passed": 1}], "film's_bonds_changed_at_the_end": {"broken": {"Hf–O": 17}, "made": {"Hf–O": 17}}, "lasting_change_in_the_film_eV": 1.13}}, "cell 4": {"search": "11 paths that a learned potential proposed, 522 pulls and 25 bands met 320 sites and 88 converged saddles, in 34,551 force calls, of which the last 5,077 gained little or nothing. It had gone on from a lower site that was found after it first ended.", "r²SCAN": {"lowest_site": {"film's_bonds_changed": {"broken": {"Hf–O": 16}, "made": {"Hf–O": 17}}, "neighbours_Å": "O 2.48, O 2.58, O 2.61, O 2.62, O 2.81, O 2.83, O 3.23, O 3.31", "guest's_Bader_charge_e": 1.62, "cell's_moment_μB": 0, "film's_strain_energy_eV": 2.15, "atoms_within_3.6_Å_of_the_guest_xyz": "O 2.37 -0.17 -0.69; O -1.43 2.10 0.49; O -0.57 -2.38 -0.90; O -0.88 0.76 -2.35; O -0.79 -1.90 1.90; O 1.47 2.35 0.57; O 1.74 -0.92 2.56; O -1.05 0.39 3.12; Hf 1.06 -2.81 1.86; Hf -1.94 -2.94 0.51; Hf 3.00 1.82 -0.70"}, "highest_top": {"distance_from_the_lowest_site_Å": 9.0, "film's_bonds_changed_since_then": {"broken": {"Hf–O": 31}, "made": {"Hf–O": 31}}, "neighbours_Å": "O 2.47, O 2.47, O 2.52, O 3.01, O 3.03, O 3.08, O 3.27, O 3.27, O 3.35", "guest's_Bader_charge_e": 1.58, "cell's_moment_μB": 0, "film's_strain_energy_eV": 6.17, "atoms_within_3.6_Å_of_the_guest_xyz": "O -0.01 -1.56 1.91; O 0.01 -0.74 -2.36; O -0.63 2.43 -0.09; O 1.88 2.36 0.11; O 0.40 -2.90 -0.79; O 2.43 -1.78 0.62; Hf 0.77 2.54 -1.63; O -2.51 0.08 2.08; O -2.15 -2.34 -0.77; O -0.57 1.95 2.66; Hf -0.78 0.01 3.27; Hf -0.82 -3.18 0.91; O -2.76 0.20 -2.10; O 1.91 1.12 -2.78; Hf -1.95 -1.53 -2.57"}, "hops": [{"top_eV": 2.53, "neighbours_at_the_top_Å": "O 2.46, O 2.58, O 2.63, O 2.72, O 2.72, O 2.77, O 2.83, O 3.12", "next_site_eV": 1.51, "neighbours_there_Å": "O 2.43, O 2.60, O 2.62, O 2.68, O 2.78, O 2.85, O 2.90, O 2.98", "guest_moves_Å": 0.8, "film's_largest_move_Å": 2.5, "lesser_sites_passed": 2}, {"top_eV": 3.89, "neighbours_at_the_top_Å": "O 2.49, O 2.52, O 2.55, O 2.59, O 2.65, O 2.70, O 2.91, O 3.14, O 3.23, O 3.36", "next_site_eV": 3.42, "neighbours_there_Å": "O 2.47, O 2.53, O 2.54, O 2.60, O 2.64, O 2.77, O 2.93", "guest_moves_Å": 3.3, "film's_largest_move_Å": 2.4, "lesser_sites_passed": 3}, {"top_eV": 4.11, "neighbours_at_the_top_Å": "O 2.39, O 2.47, O 2.61, O 2.63, O 2.75, O 2.83, O 2.96, Hf 3.03, O 3.06, O 3.16", "next_site_eV": 2.31, "neighbours_there_Å": "O 2.50, O 2.53, O 2.73, O 2.74, O 2.79, O 2.85, O 2.87, O 3.07, O 3.11", "guest_moves_Å": 1.8, "film's_largest_move_Å": 1.6, "lesser_sites_passed": 4}, {"top_eV": 4.79, "neighbours_at_the_top_Å": "O 2.46, O 2.51, O 2.54, O 2.61, O 2.67, O 2.70, O 3.06", "next_site_eV": 3.77, "neighbours_there_Å": "O 2.52, O 2.52, O 2.58, O 2.59, O 2.62, O 2.96, O 2.99, O 3.32", "guest_moves_Å": 1.0, "film's_largest_move_Å": 1.9, "lesser_sites_passed": 4}, {"top_eV": 5.91, "neighbours_at_the_top_Å": "O 2.54, O 2.54, O 2.57, O 2.80, O 2.88, O 2.92, O 3.04, O 3.09, O 3.18, O 3.28", "next_site_eV": 4.98, "neighbours_there_Å": "O 2.54, O 2.55, O 2.56, O 2.58, O 2.65, O 2.67, O 2.74, O 2.75", "guest_moves_Å": 4.4, "film's_largest_move_Å": 1.1, "lesser_sites_passed": 1}, {"top_eV": 6.54, "neighbours_at_the_top_Å": "O 2.47, O 2.47, O 2.52, O 3.01, O 3.03, O 3.08, O 3.27, O 3.27, O 3.35", "next_site_eV": 4.98, "neighbours_there_Å": "O 2.41, O 2.51, O 2.59, O 2.63, O 2.71, O 2.87, O 3.00, O 3.19, O 3.21, O 3.27", "guest_moves_Å": 3.3, "film's_largest_move_Å": 1.8, "lesser_sites_passed": 2}], "film's_bonds_changed_at_the_end": {"broken": {"Hf–O": 30}, "made": {"Hf–O": 29}}, "lasting_change_in_the_film_eV": 2.45}}}, "doubts": ["Some of these results are doubtful; see the notes after them."], "notes_on_the_results": {"doubts": ["The highest top in cell 2 is the highest point of a pull or a band, as no saddle converged, so it's rough, and more often too high than too low.", "In cell 2 the guest leaves the film damaged, so a lower way probably exists, which may be a collective one.", "In cell 4 the guest leaves the film damaged, so a lower way probably exists, which may be a collective one."]}, "run_times": ["further relaxations at one charge, in r²SCAN at the searches' cutoff, in our DFT code, 4 runs (109 atoms): 44 to 72 s each on one H100.", "a stretch of the search for hops, in r²SCAN at the searches' cutoff, in our DFT code, 15 runs (109 atoms): 357 to 2,237 s each on one H100.", "searches for saddles and their ends with a learned potential, and not DFT, 14 runs (109 atoms): 414 to 1,187 s each on one shared H100.", "saddles from proposed paths, in r²SCAN at the searches' cutoff, in our DFT code, 5 runs (109 atoms): 78 to 199 s each on one H100.", "bands that could complete a lower chain, in r²SCAN at the searches' cutoff, in our DFT code, 2 runs (109 atoms): 35 to 44 s each on one H100.", "relaxations of the film with the guest taken out, in r²SCAN at the searches' cutoff, in our DFT code, 7 runs (108 atoms): 253 to 1,075 s each on 4 vCPUs (AMD EPYC 9755, AMD EPYC 9845).", "single points in r²SCAN, with the search for lower states, in our DFT code, 19 runs (108 to 109 atoms): 231 to 860 s each on 8 vCPUs (AMD EPYC 9755).", "single points in r²SCAN, then r²SCAN+rVV10, then PBEsol, with the search for lower states, in our DFT code, 9 runs (109 atoms): 166 to 475 s each on 8 vCPUs (AMD EPYC 9755).", "single points in HSE06, then DD-PBE0, with the search for lower states, in our DFT code, 9 runs (109 atoms): 17 to 29 s each on one H100."]}